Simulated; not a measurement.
{"formula": "C10H11CdNO8", "space_group": "P-1", "property": "Bader charges", "method": {"name": "r²SCAN+rVV10, with Bader's analysis of the density", "program": "our DFT code", "known_error": "In our tests on over 100 crystals, our DFT code's and VASP's mean charges of an element differed by 0.01 e in the median, and by about 0.3 e at most, in perchlorates, where our DFT code's match a calculation with all the electrons."}, "notes": ["Sites are numbered by element in the order of the structure's list, and are given only where an element's atoms differ by 0.05 e or more.", "A Bader charge is not an oxidation state: in a salt it's usually smaller, and in an alloy it also counts how the atoms share the space.", "Our own script averages the atoms' charges, and gives any maximum of the density on a bond between two like atoms of a non-metal or metalloid to those atoms.", "The remaining notes are on the crystal's structure and ground state.", "The gap in r²SCAN+rVV10 is typically 20 to 30% too narrow, by our tests."], "values": {"mean_charges_e": {"N": -1.19, "H": 0.38, "Cd": 1.4, "C": 0.57, "O": -1.26}, "charges_of_unlike_sites_e": {"H1": 0.45, "H2": 0.09, "H3": 0.64, "H4": 0.11, "H5": 0.09, "H6": 0.11, "H7": 0.64, "H8": 0.65, "H9": 0.65, "H10": 0.1, "H11": 0.66, "C1": -0.02, "C2": 0.0, "C3": -0.01, "C4": 0.36, "C5": 0.29, "C6": 0.0, "C7": 1.66, "C8": -0.02, "C9": 1.73, "C10": 1.72, "O1": -1.26, "O2": -1.28, "O3": -1.23, "O4": -1.28, "O5": -1.25, "O6": -1.26, "O7": -1.25, "O8": -1.28}, "mean_basin_volumes_Å3": {"N": 11.6, "H": 3.6, "Cd": 15.5, "C": 8.0, "O": 17.0}}, "structure": {"cell": {"a": 7.086, "b": 8.455, "c": 10.92, "alpha": 102.13, "beta": 96.01, "gamma": 114.18}, "sites": [["N", "2i", 0.1026, 0.425, 0.1721], ["H", "2i", 0.0338, 0.6665, 0.8922], ["H", "2i", -0.003, 0.6194, 0.1428], ["H", "2i", 0.0334, 0.0713, 0.8566], ["H", "2i", 0.0758, 0.2779, 0.619], ["H", "2i", 0.1891, 0.8612, 0.7831], ["H", "2i", 0.2319, 0.7063, 0.2581], ["H", "2i", 0.2458, 0.1592, 0.8076], ["H", "2i", 0.2556, 0.973, 0.1048], ["H", "2i", 0.3182, 0.1276, 0.2367], ["H", "2i", 0.3684, 0.6359, 0.3979], ["H", "2i", 0.371, 0.1025, 0.4513], ["Cd", "2i", 0.36, 0.3279, 0.0819], ["C", "2i", 0.0666, 0.7702, 0.6989], ["C", "2i", 0.0726, 0.8118, 0.5821], ["C", "2i", 0.0784, 0.3081, 0.5276], ["C", "2i", 0.092, 0.3907, 0.2932], ["C", "2i", 0.1446, 0.6082, 0.1653], ["C", "2i", 0.2346, 0.47, 0.5197], ["C", "2i", 0.2444, 0.9827, 0.5756], ["C", "2i", 0.2426, 0.5111, 0.403], ["C", "2i", 0.2805, 0.6701, 0.07], ["C", "2i", 0.3931, 0.6006, 0.6381], ["O", "2i", 0.1721, 0.1769, 0.8765], ["O", "2i", 0.2241, 0.0729, 0.1481], ["O", "2i", 0.2665, 0.9833, 0.457], ["O", "2i", 0.2863, 0.8013, 0.032], ["O", "2i", 0.3549, 0.1105, 0.6696], ["O", "2i", 0.383, 0.584, 0.032], ["O", "2i", 0.3904, 0.5483, 0.738], ["O", "2i", 0.481, 0.2446, 0.3679]], "relaxed_in": "r²SCAN+rVV10", "starting_structure": "a measured one from the Crystallography Open Database"}, "ground_state": {"method": "r²SCAN+rVV10", "program": "our DFT code", "energy_above_hull_meV_per_atom": 134, "magnetic_order": "none"}, "run_times": {"this_property": ["Our DFT code, r²SCAN+rVV10 single point with Bader charges (62 atoms, 80 k-points): 45 s on 16 vCPUs (AMD EPYC)."]}}